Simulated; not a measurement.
{"formula": "Y2Pd4GaSi3", "space_group": "P-4m2", "property": "electric field gradients and quadrupole couplings", "method": {"name": "r²SCAN", "program": "our DFT code", "known_error": "In our tests on 74 crystals, 83 quadrupole couplings of various elements lay typically 10% from the measured ones, and within 25% four times in five, though small ones can be far off."}, "notes": ["The gradients are for atoms at rest. Vzz is the tensor's principal value of largest size. A coupling is the size of eQVzz/h, for the isotope's tabulated quadrupole moment Q (Stone, IAEA, INDC(NDS)-0833, 2021). A site's number counts its element's sites in the structure's order."], "caution": "Some of these results are doubtful; see the notes after them.", "values": {"sites": {"Y": {"Vzz_1e21_V_per_m2": 3.04, "asymmetry": 0.39}, "Pd1": {"Vzz_1e21_V_per_m2": 0.42, "asymmetry": 0.0, "isotope": "105Pd", "quadrupole_coupling_size_MHz": 6.71, "highest_NQR_line_MHz": 2.01}, "Pd2": {"Vzz_1e21_V_per_m2": 0.75, "asymmetry": 0.0, "isotope": "105Pd", "quadrupole_coupling_size_MHz": 12.0, "highest_NQR_line_MHz": 3.59}, "Pd3": {"Vzz_1e21_V_per_m2": -1.49, "asymmetry": 0.58, "isotope": "105Pd", "quadrupole_coupling_size_MHz": 23.8, "highest_NQR_line_MHz": 6.74}, "Ga": {"Vzz_1e21_V_per_m2": -5.09, "asymmetry": 0.0, "Vzz_axis": "along c", "isotope": "69Ga", "quadrupole_coupling_size_MHz": 21.1, "highest_NQR_line_MHz": 10.5}, "Si1": {"Vzz_1e21_V_per_m2": -1.9, "asymmetry": 0.0}, "Si2": {"Vzz_1e21_V_per_m2": -0.42, "asymmetry": 0.21}}}, "structure": {"cell": {"a": 4.145, "c": 10.101}, "sites": [["Y", "2g", 0, 0.5, 0.2503], ["Pd", "1a", 0, 0, 0], ["Pd", "1b", 0.5, 0.5, 0], ["Pd", "2g", 0, 0.5, 0.635], ["Ga", "1c", 0.5, 0.5, 0.5], ["Si", "1d", 0, 0, 0.5], ["Si", "2g", 0, 0.5, 0.8692]], "relaxed_in": "r²SCAN", "starting_structure": "a calculated one from the Alexandria database"}, "ground_state": {"method": "r²SCAN", "program": "our DFT code", "energy_above_hull_meV_per_atom": 21, "magnetic_order": "none"}, "notes_on_the_results": {"notes": ["By Löwdin's projections, Ga's p orbital along the axis of Vzz holds 0.93 electrons, and the two across it 0.74 each on average. These counts move charge from anions to cations, so they compare only between sites with like neighbours, and to about 0.03 electron. In our tests an imbalance of under 0.2 electron followed the gradient poorly.", "The gradient at Pd1, Pd2 and Pd3 is what is left of large parts that cancel. In our repeats of gradients over 0.3 × 10²¹ V/m² that passed our other checks, our DFT code's and VASP's sizes differed by over a quarter at 3 of 36 sites of Pd and 12 of 55 of Pt.", "At Y, Pd1, Pd2, Pd3, Si1 and Si2, a coarser mesh of k-points may change the gradient by up to a quarter, or by 0.04 × 10²¹ V/m² where it is small."]}, "run_times": {"this_property": ["Our DFT code, r²SCAN single point with electric field gradients, 2 runs (10 atoms): 15 s (1,152 k-points) and 23 s (2,250 k-points) on 16 vCPUs (AMD EPYC).", "Our DFT code, r²SCAN single point (10 atoms, 486 k-points): 35 s on 4 vCPUs (AMD EPYC).", "Together these used 12 vCPU-minutes."]}}